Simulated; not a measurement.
{"formula": "Rb2MoCl6", "space_group": "R-3m", "property": "relaxed structure and formation energy", "method": {"name": "r²SCAN+U+rVV10 (U = 2.7 eV on Mo)", "program": "dft", "known_error": "On oxides and halides with a U in our tests, it missed measured formation enthalpies by 0.03 eV per atom and volumes by 2% on average. Its competing phases and elements may have used any of our builds. Put on one zero, their energies agreed within 0.13 meV per atom in nine of ten, but about one magnetic run in fifty ended in another state."}, "notes": ["A learned potential took the relaxation's first steps, and DFT finished it. No distortion of lower symmetry was looked for, except any that an order of spins or orbitals brings, so the crystal may be unstable against one.", "The hull is built from a list of measured and predicted phases of these elements, in the same method. Most of those were relaxed by a learned potential and then loosely by DFT, which in a few left the potential's cell as it was.", "The energies of the metals with a U, and of O₂, F₂ and Cl₂, each have a shift that is fitted to measured formation enthalpies.", "The formation energy is relative to bcc Rb, Mo's fitted energy and Cl₂'s fitted energy.", "Our list of phases has no other structure of this formula, so none was compared.", "Its gap is called direct or indirect in the zone of the magnetic cell, which is twice as large as the crystal's primitive cell and folds its bands.", "r²SCAN+U+rVV10 can choose the wrong magnetic order, or give one to a crystal that really has none.", "With a U, an order of the d orbitals can distort a crystal far more than it really does."], "caution": "Some of these results are doubtful; see the notes after them.", "structure": {"cell": {"a": 7.001, "c": 17.233}, "sites": [["Rb", "6c", 0, 0, 0.2499], ["Mo", "3a", 0, 0, 0], ["Cl", "18h", 0.161, 0.839, 0.0807]], "relaxed_in": "r²SCAN+U+rVV10 (U = 2.7 eV on Mo)", "before_relaxation": {"source": "a calculated one, made by putting other elements into a structure from the Materials Project or the Crystallography Open Database and relaxing it with the learned potential PET-OMat", "space_group": "Fm-3m", "cell": {"a": 10.297}, "sites": [["Rb", "8c", 0.25, 0.25, 0.25], ["Mo", "4a", 0, 0, 0], ["Cl", "24e", 0.2326, 0, 0]]}}, "values": {"formation_energy_eV_per_atom": -1.708, "energy_above_hull_meV_per_atom": 0, "band_gap_eV": 1.25, "gap_is_direct": false, "least_direct_gap_eV": 1.38, "density_g_per_cm3": 3.27, "volume_Å3_per_atom": 27.09, "magnetic_order": "antiferromagnetic", "kind_of_order_is_decided_in_this_method": false, "net_moment_μB_per_formula_unit": 0.0, "dimensions_of_bonding": 3, "is_polar": false, "nearest_neighbours_Å": {"Mo–Cl": 2.4, "Rb–Cl": 3.5}, "neighbours": {"Rb": "12 Cl (6 at 3.50, 3 at 3.51 and 3 at 3.52 Å) [RbCl₁₂ cuboctahedron]", "Mo": "6 Cl at 2.40 Å [MoCl₆ octahedron]", "Cl": "1 Mo at 2.40 Å and 4 Rb (2 at 3.50, 1 at 3.51 and 1 at 3.52 Å)"}, "lowest_mixture_of_other_formulas": [{"formula": "Rb3Mo2Cl9", "space_group": "P6_3/mmc", "share_of_atoms": 0.778, "formation_energy_eV_per_atom": -1.771, "structure_is_from": "the Materials Project"}, {"formula": "RbCl3", "space_group": "Pnma", "share_of_atoms": 0.222, "formation_energy_eV_per_atom": -1.216, "structure_is_by_analogy": true}], "energy_above_that_mixture_meV_per_atom": -61}, "measured": ["Measured on Rb2MoCl6 (Fm-3m): formation enthalpy -1479 kJ/mol (single crystal, 298 K).", "Measured on Rb2MoCl6 (Fm-3m): formation enthalpy -1479 kJ/mol, or -1.703 eV/atom (single crystal, 298 K)."], "notes_on_the_results": {"notes": ["The crystal's structure is within 0.1 Å of space group Fm-3m.", "The crystal's relaxation began in space group Fm-3m with 9 atoms in the primitive cell, and didn't keep that symmetry.", "The magnetic order is undecided, since the lowest states are too close to rank with confidence. The spins lie 7.0 Å or more apart and hardly couple, so they would be paramagnetic at all but the lowest temperatures.", "The gap depends on the order: in r²SCAN+U+rVV10 and on the same k-points, another state, with a net moment of 2.0 μB per formula unit, has a gap that is 0.24 eV narrower.", "Occupations of the d shells' natural orbitals, out of 1 for each spin, with U = 2.7 eV on Mo: Mo, majority 0.99 × 2, 0.44 × 2, 0.29 and minority 0.38 × 2, 0.20, 0.15 × 2.", "The electrons with a U may settle in several states, and this is the lowest that a search found in this cell. The orbitals with a U have less symmetry than the starting structure, and the atoms were free to follow.", "The gap in r²SCAN+U+rVV10 may be too narrow, but a U on Mo or W can also open a gap in a crystal that is really a metal."]}, "run_times": {"relaxation_and_ground_state": ["The learned potential PET-MAD, first guess at the structure, which DFT may not use (9 atoms): 16 s on 4 vCPUs (AMD EPYC).", "r²SCAN+U+rVV10 single point, 3 runs (9 atoms): from 5 s (50 k-points, light settings) to 27 s (50 k-points, spin-polarised) on 4 vCPUs (AMD EPYC), summing to 51 s.", "r²SCAN+U+rVV10 search for the lowest filling of the orbitals, 3 runs (spin-polarised, light settings): from 15 s (18 atoms, 4 k-points) to 92 s (9 atoms, 2×2×2 k-mesh) on 4 vCPUs (AMD EPYC), summing to 2.7 min.", "r²SCAN+U+rVV10 single point, 13 runs (spin-polarised): from 6 s (9 atoms, 50 k-points, light settings) to 17 s (9 atoms, 50 k-points) on 4 vCPUs (AMD EPYC), summing to 2.2 min.", "r²SCAN+U+rVV10 single point, 2 runs (18 atoms, 32 k-points, spin-polarised, light settings): 5 to 9 s each on 16 vCPUs.", "r²SCAN+U+rVV10 relaxation (9 atoms, 4×4×4 k-mesh, spin-polarised, 5 steps): 13 s on 4 vCPUs (AMD EPYC).", "r²SCAN+U+rVV10 relaxation, 5 runs (spin-polarised): from 5 s (9 atoms, 50 k-points, 4 steps) to 22 s (18 atoms, 108 k-points, 2 steps) on 16 vCPUs, summing to 50 s.", "r²SCAN+U+rVV10 single point with band energies, 3 runs (18 atoms, 108 k-points, spin-polarised): from 10 s (bands at 22 k-points) to 35 s (bands at 55 k-points) on 16 vCPUs, summing to 70 s.", "Together these used 61 vCPU-minutes."]}}